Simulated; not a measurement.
{"formula": "Mg2TeS", "space_group": "I-42d", "property": "lattice thermal conductivity", "of": {"temperature_K": 300}, "method": {"name": "the phonons' Boltzmann equation with three-phonon, four-phonon and isotope scattering, and wave-like tunnelling between branches, on forces from r²SCAN+rVV10", "program": "The DFT code, phono3py 4.13 and FourPhonon 1.3, with our own scripts for the force constants", "known_error": "In our test of r²SCAN near 300 K on 44 crystals that are bonded in three dimensions, it lay typically 13% above single crystals' measured values and 50% above polycrystals', and one in ten was off by a factor of 2."}, "notes": ["Te and S are ordered here on sites with like surroundings, over which a real sample may mix them at random. The conductivity is the ordered model's. Scattering by disorder is left out, so the disordered alloy's may be several times lower, above all where it mixes unlike masses.", "The conductivity is a mean over directions, for the perfect lattice as it is at 0 K, whether or not that survives to this temperature.", "The force constants were fitted to the forces in 140 randomly displaced supercells, with Born charges found by perturbation theory with r²SCAN.", "The strongest bonds set the cubic forces' share, which says little of a loosely held atom.", "The carriers' medians are weighted by the heat that each mode carries, and that of the free path needn't be the product of the other two. These medians follow whichever modes still carry the heat, so more scattering can raise them.", "Branches are counted from the lowest at each wavevector.", "The phonons' mesh has 1,210 wavevectors, and a listed mode's share of the heat is that of all its equivalent wavevectors together. The modes nearest Γ also stand for the longer waves that the mesh misses, so their shares, and those of the lowest frequencies, depend on the mesh.", "Tunnelling between branches is in the conductivity, and is left out of the shares of the heat and of the medians.", "The grains' walls are taken to scatter every phonon. The values by axis within one grain have the bulk crystal's tunnelling.", "Wavevectors q are in the reciprocal axes of the conventional cell.", "The values leave out spin–orbit coupling.", "The remaining notes are on the crystal's structure and ground state.", "The gap in r²SCAN+rVV10 is typically 20 to 30% too narrow, by our tests.", "With spin–orbit coupling a gap in r²SCAN+rVV10 is usually too narrow, so it needn't be nearer the real one than the gap without."], "caution": "The crystal's structure or ground state is in some doubt; see the notes after the results.", "values": {"conductivity_W_per_m_K": 8.4, "conductivity_by_axis_W_per_m_K": {"a": 8.5, "b": 8.5, "c": 8.2}, "isotopically_pure_conductivity_W_per_m_K": 8.8, "conductivity_in_100_nm_grains_W_per_m_K": 3.9, "conductivity_by_axis_within_one_100_nm_grain_W_per_m_K": {"a": 3.9, "b": 3.9, "c": 3.8}, "frequency_below_which_heat_is_carried_in_100_nm_grains_cm-1": {"50%": 50, "90%": 144}, "percent_of_heat_by_the_lowest_three_branches_in_100_nm_grains": 64, "lattice_thermal_diffusivity_mm2_per_s": 6.2, "isochoric_heat_capacity_MJ_per_m3_K": 1.37, "heat_carriers": {"median_free_path_nm": 140, "median_speed_km_per_s": 2.3, "median_lifetime_ps": 54, "percent_of_heat_capacity_that_carries_half_the_heat": 0.91}, "frequency_below_which_heat_is_carried_cm-1": {"50%": 36, "90%": 86}, "percent_of_heat_by_frequency_cm-1": {"0 to 20": 15, "20 to 40": 41, "40 to 60": 25, "60 to 80": 7, "80 to 100": 3, "100 to 120": 2, "120 to 140": 2, "140 to 160": 2, "over 160": 3}, "percent_of_heat_by_branch": {"1": 31, "2": 30, "3": 21, "4": 3, "5": 3, "6": 3, "7 to 24": 10}, "modes_that_carry_the_most_heat": [{"branch": 1, "at": "q = (1/11, 0, 0)", "equivalent_wavevectors": 4, "frequency_cm-1": 12, "speed_km_per_s": 2.5, "lifetime_ps": 640, "percent_of_heat": 5.4}, {"branch": 3, "at": "q = (1/11, 0, 1/5)", "equivalent_wavevectors": 8, "frequency_cm-1": 35, "speed_km_per_s": 4.3, "lifetime_ps": 100, "percent_of_heat": 4.6}, {"branch": 3, "at": "q = (1/11, 0, 0)", "equivalent_wavevectors": 4, "frequency_cm-1": 22, "speed_km_per_s": 4.3, "lifetime_ps": 160, "percent_of_heat": 3.9}, {"branch": 2, "at": "q = (1/11, 0, 0)", "equivalent_wavevectors": 4, "frequency_cm-1": 14, "speed_km_per_s": 2.6, "lifetime_ps": 340, "percent_of_heat": 3.2}, {"branch": 3, "at": "q = (1/11, 1/11, 0)", "equivalent_wavevectors": 4, "frequency_cm-1": 33, "speed_km_per_s": 4.5, "lifetime_ps": 130, "percent_of_heat": 3.0}, {"branch": 2, "at": "q = (1/11, 0, 1/5)", "equivalent_wavevectors": 8, "frequency_cm-1": 23, "speed_km_per_s": 2.8, "lifetime_ps": 120, "percent_of_heat": 2.5}, {"branch": 3, "at": "q = (0, 0, 1/5)", "equivalent_wavevectors": 2, "frequency_cm-1": 24, "speed_km_per_s": 4.2, "lifetime_ps": 130, "percent_of_heat": 1.8}, {"branch": 2, "at": "q = (2/11, 1/11, 1/5)", "equivalent_wavevectors": 16, "frequency_cm-1": 28, "speed_km_per_s": 2.3, "lifetime_ps": 90, "percent_of_heat": 1.7}], "heat_capacity_weighted_anharmonic_linewidth_percent_of_frequency": 0.85, "cubic_forces_at_classical_thermal_displacements_percent_of_harmonic": 21, "four_phonon_percent_of_heat_carrying_phonons_scattering": 10, "tunnelling_percent_of_conductivity": 1}, "structure": {"cell": {"a": 6.052, "c": 11.97}, "sites": [["Mg", "8d", 0.2935, 0.25, 0.125], ["Te", "4a", 0, 0, 0], ["S", "4b", 0, 0, 0.5]], "relaxed_in": "r²SCAN+rVV10", "starting_structure": "a calculated one from the Alexandria database"}, "ground_state": {"method": "r²SCAN+rVV10", "program": "dft", "energy_above_hull_meV_per_atom": 55, "magnetic_order": "none"}, "notes_on_the_results": {"notes": ["The conductivity would be 12% higher without four-phonon scattering, and unchanged in the relaxation-time approximation.", "Our own correction for the longest sound waves, which phono3py's mesh samples poorly, gives 13% of the conductivity.", "By the fitted force constants, the lowest optical mode at Γ is 70 cm⁻¹, moving the atoms mostly perpendicular to c, with 77% of its kinetic energy on Te and 20% on Mg; and the lowest mode of the waves that double the cell, at q = (1/2, 1/2, 0), is 46 cm⁻¹, with 79% of its kinetic energy on Te and 17% on Mg.", "A separate calculation of its harmonic spectrum, by frozen waves, found no imaginary mode at its own wavevectors.", "The remaining notes are on the crystal's structure and ground state.", "Learned potentials relaxed some other structures of this formula and put them higher, and DFT didn't calculate them, so one may still be lower."]}, "run_times": {"this_property": ["Drawing of randomly displaced supercells: 1 s on 4 vCPUs (AMD EPYC).", "r²SCAN+rVV10 single point, 105 runs: from 8 s (24 atoms, 9 k-points) to 90 s (32 atoms, 12 k-points) on 4 vCPUs, summing to 50 min.", "r²SCAN+rVV10 single point, 38 runs: from 5 s (24 atoms, 12 k-points) to 53 s (40 atoms, 6 k-points) on 16 vCPUs, summing to 7.5 min.", "r²SCAN+rVV10 single point (40 atoms, 16 k-points): 3 s on one H100 GPU.", "r²SCAN DFPT permittivity and Born charges with their ground state (8 atoms, 75 k-points, further k-points of its own for the field's response): 27 s on 4 vCPUs (Intel Xeon 6975P-C).", "phono3py and FourPhonon, phonon Boltzmann transport with three-phonon scattering and randomly sampled four-phonon processes, after a fit of force constants to given forces (8 atoms, 1,210 three-phonon q-points): 3.6 min on 16 vCPUs (AMD EPYC).", "Together these used 6.3 vCPU-hours and 3 s of an H100."]}}